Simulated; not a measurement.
{"formula": "CsK3H4", "space_group": "I4/mmm", "property": "Bader charges", "method": {"name": "r²SCAN+rVV10, with Bader's analysis of the density", "program": "our DFT code", "known_error": "In our tests on over 100 crystals, our DFT code's and VASP's mean charges of an element differed by 0.01 e in the median, and by about 0.3 e at most, in perchlorates, where our DFT code's match a calculation with all the electrons."}, "notes": ["A Bader charge is not an oxidation state: in a salt it's usually smaller, and in an alloy it also counts how the atoms share the space.", "Our own script averages the atoms' charges, and gives any maximum of the density on a bond between two like atoms of a non-metal or metalloid to those atoms.", "The remaining notes are on the crystal's structure and ground state.", "The gap in r²SCAN+rVV10 is typically 20 to 30% too narrow, by our tests."], "structure": {"cell": {"a": 5.863, "c": 11.574}, "sites": [["Cs", "2a", 0, 0, 0], ["K", "2b", 0, 0, 0.5], ["K", "4d", 0, 0.5, 0.25], ["H", "4c", 0, 0.5, 0], ["H", "4e", 0, 0, 0.267]], "relaxed_in": "r²SCAN+rVV10", "starting_structure": "a calculated one from the Alexandria database"}, "values": {"mean_charges_e": {"Cs": 0.73, "K": 0.79, "H": -0.78}, "mean_basin_volumes_Å3": {"Cs": 40.4, "K": 24.7, "H": 21.1}}, "ground_state": {"method": "r²SCAN+rVV10", "program": "our DFT code", "energy_above_hull_meV_per_atom": 31, "magnetic_order": "none"}, "run_times": {"this_property": ["Our DFT code, r²SCAN+rVV10 single point with Bader charges (8 atoms, 200 k-points): 15 s on 4 vCPUs (Intel Xeon)."]}}